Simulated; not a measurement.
{"material": "amorphous Si₄₈Se₂₉Te₂₃", "nominal_atomic_percent": {"Se": 29.0, "Si": 48.0, "Te": 23.0}, "how_its_cells_were_made": "A learned potential (a NEP) cooled 6 melts of about 100 atoms (starting temperature 1200 K) at 0.7 K/ps, under 0.3 GPa, and another, PET-MAD, annealed them. VASP, in r²SCAN+rVV10 without spin, then relaxed each glass's atoms and volume at 0 K. The melts were cooled under a load, which was chosen to bring six trial glasses near their measured densities. So fast a quench leaves more disorder than a real glass has, and the composition may really crystallise or unmix.", "cell": "Number 6 of 6. One cell's values scatter about the glass's.", "atoms_in_the_cell": {"Se": 29, "Si": 48, "Te": 23}, "structure": {"method": "A learned potential's quench, last relaxed in r²SCAN+rVV10 by our DFT code.", "cubic_cell_side_angstrom": 14.496, "positions_angstrom": {"Se": [[0.28, 7.53, 6.45], [9.13, 2.93, 9.43], [2.27, 2.34, 12.38], [2.61, 10.4, 3.07], [5.29, 0.63, 13.57], [14.2, 3.66, 4.2], [6.5, 2.71, 6.67], [1.64, 9.58, 12.78], [11.07, 12.79, 1.22], [9.31, 10.12, 2.68], [10.83, 12.81, 9.52], [8.36, 0.07, 4.67], [7.02, 1.87, 2.05], [10.72, 9.82, 11.68], [0.53, 5.17, 13.7], [3.48, 4.25, 1.1], [0.84, 12.31, 0.5], [11.72, 5.54, 1.01], [7.11, 13.34, 9.43], [4.49, 11.46, 14.36], [9.91, 6.86, 3.9], [7.41, 9.32, 5.92], [9.64, 3.48, 4.65], [3.51, 6.77, 11.58], [4.32, 10.61, 10.66], [2.43, 13.22, 11.77], [0.81, 5.03, 9.57], [9.08, 6.17, 10.7], [11.9, 1.22, 7.38]], "Si": [[2.84, 12.84, 5.93], [9.18, 10.54, 13.22], [0.88, 14.15, 6.27], [14.42, 5.49, 7.46], [3.0, 0.36, 13.24], [3.34, 9.22, 4.94], [7.47, 8.92, 13.28], [0.92, 3.87, 6.12], [3.56, 14.26, 2.39], [5.66, 0.15, 1.27], [7.45, 4.05, 8.28], [10.39, 6.41, 13.86], [5.4, 6.73, 10.27], [5.92, 12.09, 7.84], [1.89, 14.33, 0.74], [1.76, 3.36, 14.41], [2.38, 11.61, 13.44], [9.06, 12.9, 6.13], [12.86, 2.04, 0.08], [6.25, 7.7, 2.91], [12.93, 4.3, 14.0], [5.64, 9.95, 8.92], [4.92, 7.47, 1.01], [2.06, 7.16, 4.97], [12.07, 13.43, 7.7], [7.41, 7.74, 11.21], [8.52, 7.96, 2.43], [8.53, 1.96, 5.94], [8.92, 1.54, 0.73], [10.46, 10.6, 0.74], [9.11, 13.67, 0.48], [9.88, 4.73, 12.35], [5.66, 9.37, 4.39], [8.45, 5.43, 4.91], [8.39, 7.28, 0.2], [3.77, 8.95, 12.15], [3.65, 12.36, 3.77], [2.76, 6.51, 0.75], [13.11, 5.29, 10.25], [5.9, 11.69, 3.94], [5.19, 9.25, 13.98], [12.04, 3.92, 11.87], [0.52, 1.7, 1.04], [7.17, 11.6, 5.91], [11.68, 8.17, 12.93], [9.07, 13.68, 8.36], [9.66, 1.38, 7.87], [0.71, 1.79, 3.37]], "Te": [[4.31, 13.99, 7.59], [1.14, 1.82, 7.59], [8.49, 12.91, 12.68], [13.99, 14.2, 4.17], [2.55, 10.54, 6.94], [12.38, 1.4, 12.15], [11.33, 11.95, 5.75], [8.37, 2.75, 13.04], [14.41, 12.81, 8.21], [3.16, 5.0, 5.81], [11.14, 1.82, 1.96], [5.59, 4.24, 9.98], [8.33, 6.19, 7.3], [1.12, 7.12, 2.65], [8.05, 9.58, 9.59], [7.01, 12.43, 1.63], [6.18, 5.36, 3.84], [13.53, 7.54, 11.35], [6.42, 5.72, 14.36], [3.2, 1.74, 3.91], [4.74, 7.76, 8.05], [11.98, 5.36, 8.0], [12.59, 9.29, 0.54]]}}, "density": {"method": "The volume that VASP's r²SCAN+rVV10 gave after the learned potential's quench.", "known_error": "It was about 4% under the measured density in 32 chalcogenide glasses and films.", "g_per_cm3": 3.58}, "thermal_conductivity": {"method": "Calculated by the harmonic theory of Allen and Feldman, in r²SCAN+rVV10 without spin, by our plane-wave PAW DFT code. That relaxed the cell's atoms again at its volume, to 0.003 eV/Å, and found its force constants by perturbation theory, at 300 eV and Γ. They were interpolated to 4×4×4 wavevectors. The long-ranged forces of the Born charges are left out in this cell, where the filled and empty levels at that k-point, which may be a defect's, lie within 0.5 eV, and the levels there are smeared by 0.05 eV. A mode's diffusivity sums its couplings to the others by the heat flux, and we gave that sum's delta function a Gaussian's standard deviation of 0.54 meV, which is four spacings of the lower half of the modes. The modes have Bose–Einstein statistics, and the structure is frozen at every temperature. Anharmonicity, the long free paths of sound waves, any electrons' heat and a film's interfaces are left out.", "known_error": "It usually reads low, and it failed its check on changes. For about 35 chalcogenide glasses and films at room temperature, it gave a median of about 0.75 of the measured value, and 0.6 to 1.15 for eight in ten. Most bulk selenides read about 0.7, as did Ge₂Sb₂Te₅, the best-measured film, while one laboratory's films and two Te-rich glasses mostly read high. It followed the changes among bulk Ge–Ga–Se glasses, but among like tellurides it did worse than assuming none. Other temperatures are unchecked, and many such glasses soften or crystallise below 600 K.", "at_300_k_w_per_m_k": 0.154, "along_x_y_and_z_at_300_k_w_per_m_k": [0.142, 0.182, 0.139], "by_temperature_w_per_m_k": {"100 K": 0.127, "150 K": 0.14, "200 K": 0.147, "250 K": 0.151, "300 K": 0.154, "400 K": 0.157, "500 K": 0.159, "600 K": 0.16}}, "run_times": ["r²SCAN+rVV10 relaxation, perturbation theory and Allen–Feldman sums in our DFT code (100 atoms): 613 s on 16 vCPUs (AMD EPYC)."]}